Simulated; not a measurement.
{"formula": "Mn2FeTaO6", "space_group": "R3", "property": "refractive index and optical absorption", "method": {"name": "r²SCAN+U by independent particles, moved to HSE06's gap, without excitons, local fields, phonons or spin–orbit coupling", "program": "dft", "known_error": "We have no test on magnets, and in our tests on 54 other crystals with direct gaps over 1.2 eV, it missed the refractive index measured below the gap by 3% on average."}, "notes": ["In a magnet one shift for all transitions is crude, and those within an ion's own shell, which colour many such crystals, are missing.", "The onsets share the error of HSE06's gap. In our tests on 44 magnetic insulators of 3d metals, HSE06 missed the measured gap, mostly an edge of absorption, by 0.7 eV on average, and was usually too wide.", "The remaining notes are on the crystal's structure and ground state.", "A non-collinear magnetic order, of which none was calculated, may be lower.", "In our tests on oxides, the gap in r²SCAN with a U missed measured ones by 0.5 eV on average, and was about as often too wide as too narrow.", "r²SCAN+U can choose the wrong magnetic order, or give one to a crystal that really has none."], "values": {"refractive_index_at_long_wavelengths": 2.22, "electronic_permittivity": 4.92, "refractive_index_at_589_nm": 2.35, "refractive_index_at_589_nm_by_polarisation": {"across c": 2.38, "along c": 2.29}, "birefringence_at_long_wavelengths": 0.067, "birefringence_at_589_nm": 0.084, "abbe_number": 8.2, "onset_of_direct_absorption_at_1_per_μm_eV": 2.84, "onset_above_band_gap_eV": 0.01, "onset_of_direct_absorption_at_10_per_μm_eV": 2.89, "direct_absorption_at_589_nm_per_μm": 0, "efficiency_of_an_ideal_solar_cell_0.5_μm_thick_by_direct_absorption_percent": 6.4}, "structure": {"cell": {"a": 5.269, "c": 13.924}, "sites": [["Mn", "3a", 0, 0, 0], ["Mn", "3a", 0, 0, 0.4968], ["Fe", "3a", 0, 0, 0.7204], ["Ta", "3a", 0, 0, 0.2172], ["O", "9b", 0.0519, 0.3412, 0.2853], ["O", "9b", 0.0541, 0.7025, 0.7867]], "relaxed_in": "r²SCAN+U (U = 1.7 eV on Mn and 2.5 eV on Fe)", "starting_structure": "a calculated one from the Materials Project"}, "ground_state": {"method": "r²SCAN+U", "program": "dft", "energy_above_hull_meV_per_atom": 29, "magnetic_order": "antiferromagnetic"}, "notes_on_the_results": {"notes": ["Every transition is moved up by 0.92 eV, which makes the least direct gap 2.84 eV, as in HSE06. That is also its band gap, to within 0.02 eV.", "The transition across r²SCAN+U's least direct gap is weak: its Kane energy 2|p|²/m is 0.11 eV, as a mean over polarisations (0.12 across c and 0.09 along c). No transition at that point up to 3.0 eV higher has a mean Kane energy of 1 eV. But absorption is strong just above that gap, so the transition across the least direct gap doesn't describe the edge.", "Up to 10 eV, the mean ε₂, smoothed by 0.1 eV, has 5 peaks, of which the lowest in energy and the most prominent are 3.2 at 3.1 eV, 2.5 at 4.2 eV, 5.1 at 5.1 eV and 4.7 at 6.5 eV.", "Sunlight (AM1.5G) offers 2.9 mA/cm² above the band gap of 2.83 eV, of which a film 500 nm thick on a mirror, with no reflection at its front, absorbs 2.7. With only the radiative loss of a perfect absorber with that gap, a film's efficiency would be 6.4%."]}, "run_times": {"this_property": ["HSE06 single point with band energies (20 atoms, 32 k-points, bands at 1 k-point, spin-polarised): 44 s on 16 vCPUs (AMD EPYC).", "r²SCAN+U single point with independent-particle optics (20 atoms, 196 k-points, 188 bands, k·p interpolation between the k-points, spin-polarised): 88 s on 16 vCPUs (AMD EPYC).", "r²SCAN+U single point with independent-particle optics (20 atoms, 196 k-points, 1 k-point for the optics, 68 empty bands, spin-polarised): 33 s on 16 vCPUs (AMD EPYC).", "Together these used 44 vCPU-minutes."]}}